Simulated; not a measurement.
{"formula": "V2FeSi", "space_group": "Ama2", "property": "plasma frequency and Fermi velocity", "method": {"name": "r²SCAN", "program": "The DFT code and BoltzTraP2 26.3.1", "known_error": "In our tests on 28 metals, its plasma frequencies missed the measured ones by 13% in the median and were mostly too high, most of all in the magnets Fe and FeSn, at 1.7 and 2.6 times the measured."}, "notes": ["BoltzTraP2 interpolated the bands from 463 irreducible k-points. The sums over the Fermi surface are at 300 K, without spin–orbit coupling. The plasma frequency is Drude's, unscreened. All electrons are taken to have one mean free path λ, which isn't calculated. Correlations that make electrons heavier are left out.", "These are the figures of the magnetic order that is given, and can change much with that order.", "The remaining notes are on the crystal's structure and ground state.", "r²SCAN puts the magnetic metals Cr, Fe and Co too low in energy beside many of their compounds, so one that has been made can seem unstable, most of all where that element is among its competing phases.", "r²SCAN can give a metal moments that are too large, or that the real one lacks, and can choose the wrong order."], "values": {"plasma_frequency_eV": 2.18, "rms_fermi_velocity_1e5_m_per_s": 1.78, "resistivity_times_mean_free_path_1e-16_ohm_m2": 20.0, "lowest_plasma_frequency_eV": 1.64, "highest_plasma_frequency_eV": 2.52, "resistivity_times_mean_free_path_along_best_axis_1e-16_ohm_m2": 16.0, "resistivity_times_mean_free_path_along_worst_axis_1e-16_ohm_m2": 30.7}, "structure": {"cell": {"a": 4.54, "b": 6.512, "c": 6.523}, "sites": [["V", "4a", 0, 0, 0], ["V", "4b", 0.25, 0.1187, 0.3739], ["Fe", "4b", 0.25, 0.3714, 0.1185], ["Si", "4b", 0.25, 0.2447, 0.7457]], "relaxed_in": "r²SCAN", "starting_structure": "a calculated one from the Materials Project"}, "ground_state": {"method": "r²SCAN", "program": "dft", "energy_above_hull_meV_per_atom": 49, "magnetic_order": "antiferromagnetic"}, "notes_on_the_results": {"notes": ["The plasma frequency is 2.52 eV along a, 2.28 along b and 1.64 along c, with a root mean square of 2.18. On their own k-mesh, these sums have 0.69 states per eV and atom at the Fermi level.", "The resistivity times λ is 16.0 × 10⁻¹⁶ Ω m² along a, 18.4 along b and 30.7 along c, with a harmonic mean of 20.0."]}, "run_times": {"this_property": ["r²SCAN single point with band energies, 5 runs (16 atoms, 448 k-points, spin-polarised): from 41 s (bands at 72 k-points) to 1.7 min (bands at 320 k-points) on 16 vCPUs (AMD EPYC), summing to 6.3 min.", "BoltzTraP2, band interpolation and Boltzmann transport, 3 runs (16 atoms, 20 bands): from 7 s (72 irreducible k-points) to 7 s (463 irreducible k-points) on 4 vCPUs (AMD EPYC), summing to 21 s.", "Together these used 1.7 vCPU-hours."]}}